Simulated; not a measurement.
{"formula": "GdSi", "space_group": "Pnma", "property": "relaxed structure and ground state", "method": {"name": "vdW-DF3-opt2", "program": "VASP 6.6.1", "in_general": "The crystal is relaxed with density functional theory in VASP, a plane-wave PAW code, using vdW-DF3-opt2, a nonlocal van der Waals functional, with spin. DFT starts from a learned potential's guess (PET-MAD or PET-OMat) where that lies near the starting structure, and from the starting structure too where the guess goes far. A few collinear magnetic orders are tried wherever a moment survives, and the relaxation keeps the starting symmetry unless such an order lowers it. All this is at 0 K, for perfectly ordered crystals, without zero-point energy, spin–orbit coupling or a Hubbard U. VASP gives the energies, forces and stresses, and our own optimiser moves the atoms and the cell, with the stress corrected for the finite cutoff."}, "structure": {"cell": {"a": 7.983, "b": 3.848, "c": 5.734}, "sites": [["Gd", "4c", 0.1789, 0.25, 0.1139], ["Si", "4c", 0.0375, 0.25, 0.6276]], "relaxed_in": "vdW-DF3-opt2", "starting_structure": "a measured one from the Crystallography Open Database", "before_relaxation": {"space_group": "Pnma", "cell": {"a": 7.973, "b": 3.858, "c": 5.753}, "sites": [["Gd", "4c", 0.1791, 0.25, 0.1143], ["Si", "4c", 0.0371, 0.25, 0.6269]]}}, "values": {"volume_Å3_per_atom": 22.02, "density_g_per_cm3": 6.99, "formation_energy_eV_per_atom": -0.825, "band_gap_eV": 0.0, "magnetic_order": "antiferromagnetic", "net_spin_moment_μB_per_formula_unit": 0.0, "largest_atomic_spin_moment_μB": 7.03}, "measured": ["Measured at an unlisted temperature: a = 7.973 Å, b = 3.858 Å and c = 5.753 Å (Nagaki and Simon, Acta Crystallographica C, 1990; COD 9007791). The relaxed volume is 0.5% smaller. In the measured cell, the relaxed fractional coordinates put every atom within 0.01 Å of its measured place."], "notes_on_the_results": {"notes": ["Relaxed GdSi: space group Pnma, 8 atoms in the primitive cell, 22.02 Å³ per atom, 6.99 g/cm³", "Neighbours: Gd has 7 Si at 2.97 to 3.18 Å and 6 Gd (4 at 3.63 and 2 at 3.68 Å). Si has 2 Si at 2.49 Å (101° apart) and 7 Gd at 2.97 to 3.18 Å.", "Formation energy: −0.825 eV per atom, from hcp Gd (space group P6_3/mmc, antiferromagnetic in vdW-DF3-opt2, unlike the real metal) and Si (space group Fd-3m).", "Magnetism: antiferromagnetic, with no net moment. Spins are opposed in half of the Gd–Gd pairs at 3.63 Å and in half at 3.68 Å. The moments within atomic spheres, whose radii are about 0.4 of each atom's shortest bond and so grow with it, are Gd ±7.03 μB.", "This is the lowest state found from 13 collinear starts. On the structure relaxed from parallel spins, rougher runs with fewer k-points give the states these energies in meV per Gd, by the share of Gd–Gd pairs that are opposed: this order (half at 3.63 Å, half at 3.69 Å, all at 4.28 Å, none at 5.73 Å and 1/3 at 5.76 Å), −7.1; half at 3.63 Å, half at 3.69 Å, none at 4.28 Å, none at 5.73 Å and 2/3 at 5.76 Å, −4.5; half at 3.63 Å, half at 3.69 Å, half at 4.28 Å, none at 5.73 Å and half at 5.76 Å, −3.3; half at 3.63 Å, half at 3.69 Å, all at 4.28 Å, all at 5.73 Å and none at 5.76 Å, −3.1; parallel, 0; all at 3.63 Å, none at 3.69 Å, all at 4.28 Å, none at 5.73 Å and all at 5.76 Å, +6.3. With each relaxed and with the full k-points, this state lies 7.7 meV per Gd below parallel spins. The list leaves out further states, from −1.6 up.", "Band gap (vdW-DF3-opt2): none, so it is a metal. The density of states at the Fermi level, averaged over about 0.1 eV, is 0.47 per eV per atom."]}, "run_times": {"this_calculation": ["VASP, vdW-DF3-opt2 single point, 11 runs (8 atoms, spin-polarised): from 50 s (36 k-points, light settings) to 3.3 min (150 k-points, light settings) on 16 vCPUs (AMD EPYC), summing to 22 min.", "VASP, vdW-DF3-opt2 single point, 10 runs (16 atoms, spin-polarised): from 3.0 min (75 k-points, light settings) to 6.8 min (72 k-points, light settings) on 32 vCPUs, summing to 49 min.", "The learned potential PET-OMat, finite-difference Hessian to precondition DFT's relaxation, 2 runs: 8 s (8 atoms) and 8 s (16 atoms) on 4 vCPUs (Intel Xeon).", "VASP, vdW-DF3-opt2 relaxation (8 atoms, 108 k-points, spin-polarised, 4 steps): 4.7 min on 16 vCPUs (AMD EPYC).", "VASP, vdW-DF3-opt2 relaxation (16 atoms, 128 k-points, spin-polarised, 4 steps): 25 min on 32 vCPUs (Intel Xeon).", "VASP, vdW-DF3-opt2 single point with band energies (16 atoms, 128 k-points, bands at 127 k-points, spin-polarised): 15 min on 32 vCPUs (Intel Xeon).", "Together these used 55 vCPU-hours."]}}